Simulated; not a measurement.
{"formula": "BaV2TeO8", "space_group": "P2_1/c", "property": "spin–orbit splittings at the band edges", "method": {"name": "r²SCAN with spin–orbit coupling", "program": "dft", "known_error": "In our tests on 11 semiconductors with no atom heavier than tellurium, r²SCAN's split-off energies were typically 5% under the measured ones (in Carrier and Wei, arXiv:cond-mat/0403409), while its gaps are usually too narrow, and its spin splittings have had only one test against measurement (Sakano et al., arXiv:1205.3005)."}, "notes": ["The bands, and so the gap, were made self-consistent with spin–orbit coupling, with no atom moved.", "The crystal has an inversion, which with time reversal keeps every level twofold, so no band's spins are split.", "Coordinates of k are in the reciprocal axes of the conventional cell.", "The remaining notes are on the crystal's structure and ground state.", "In our tests on thirteen oxides of pentavalent V, the gap in r²SCAN was from 13% narrower than the measured one to 30% wider, and more often wider."], "structure": {"cell": {"a": 9.675, "b": 5.625, "c": 14.302, "beta": 111.8}, "sites": [["Ba", "4e", 0.2533, 0.1867, 0.161], ["V", "4e", 0.0185, 0.1508, 0.3649], ["V", "4e", 0.494, 0.1595, 0.4124], ["Te", "4e", 0.2161, 0.6666, 0.4079], ["O", "4e", 0.0674, 0.1277, 0.2662], ["O", "4e", 0.0749, 0.6202, 0.937], ["O", "4e", 0.1043, 0.0994, 0.941], ["O", "4e", 0.1638, 0.6712, 0.1733], ["O", "4e", 0.3457, 0.6126, 0.5439], ["O", "4e", 0.3626, 0.1372, 0.8595], ["O", "4e", 0.3737, 0.543, 0.9543], ["O", "4e", 0.487, -0.0103, 0.6807]], "relaxed_in": "r²SCAN", "starting_structure": "a measured one from the Crystallography Open Database"}, "values": {"r²SCAN_gap_without_the_coupling_eV": 2.85, "r²SCAN_gap_with_the_coupling_eV": 2.84, "valence_top_at": "Γ", "conduction_bottom_at": "near k = (0.38, 0.29, −0.08)", "valence_spin_splitting_meV": 0, "valence_spin_splitting_coefficient_α_eV_Å": 0, "conduction_spin_splitting_meV": 0, "conduction_spin_splitting_coefficient_α_eV_Å": 0}, "ground_state": {"method": "r²SCAN", "program": "dft", "energy_above_hull_meV_per_atom": 3, "magnetic_order": "none"}, "notes_on_the_results": {"notes": ["Without the coupling, neither edge is a threefold level that lies clear of the other bands, so no split-off energy is given."]}, "run_times": {"this_property": ["r²SCAN+SOC single point with band energies (48 atoms, 12 k-points, with a search for the band edges over many further k-points): 57 s on 16 vCPUs (AMD EPYC)."]}}